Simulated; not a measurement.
{"formula": "C3H3InO6", "space_group": "P6_3", "property": "point defect", "of": {"defect": "Zn on In's site"}, "method": {"name": "HSE06 supercell at one k-point, with the atoms held where r²SCAN+rVV10 left them after a search in PBEsol, and corrected for its size", "program": "VASP 6.6.1, with our DFT code for the band gap and the permittivities, and pydefect 0.10.1 for the correction", "known_error": "Only two deep acceptors' levels were checked, which were 0.06 and 0.13 eV deeper than measured; it binds localised holes less deeply than our study in r²SCAN, by up to 2 eV in the widest gaps."}, "notes": ["Charges from +3 to −1 were calculated, in a supercell of 156 atoms whose images lie 12.5 Å apart. There, at one mean-value k-point, away from Γ, VASP relaxed 16 defect structures with PBEsol, and then, with r²SCAN+rVV10, the best at each charge that the defect held. A relaxation stops, often at its first step in the second functional, once it is predicted to gain under 4 meV more in the first or 8 meV in the second, and that gain is counted. One that runs out of steps may have up to 50 meV left. The size correction (after Kumagai and Oba) uses a static permittivity of 4.6 to 5.0 by axis.", "Only the nearest neighbours are listed, so longer bonds may be left out.", "The remaining notes are on the crystal's structure and ground state.", "The gap in r²SCAN+rVV10 is typically 20 to 30% too narrow, by our tests."], "caution": "Some of these results are doubtful; see the notes after them.", "values": {"host_band_gap_eV": 6.8, "stable_charges": [0, -1], "further_charges_may_be_stable": true, "transition_levels": [{"charges": "0/-1", "above_valence_band_eV": 1.24, "below_conduction_band_eV": 5.57}]}, "structure": {"cell": {"a": 12.521, "c": 6.734}, "sites": [["In", "6c", 0.0199, 0.3458, 0], ["H", "6c", -0.0148, 0.1419, 0.6744], ["H", "6c", 0.2039, 0.6971, 0.788], ["H", "6c", 0.2197, 0.5382, 0.268], ["C", "6c", 0.0802, 0.2182, 0.6601], ["C", "6c", 0.1251, 0.6066, 0.8239], ["C", "6c", 0.2243, 0.7639, 0.2827], ["O", "6c", 0.0196, 0.5775, 0.7601], ["O", "6c", 0.0477, 0.8485, 0.5531], ["O", "6c", 0.1124, 0.3187, 0.7478], ["O", "6c", 0.1469, 0.5374, 0.9313], ["O", "6c", 0.1555, 0.6815, 0.4043], ["O", "6c", 0.1736, 0.3647, 0.1812]], "relaxed_in": "r²SCAN+rVV10", "starting_structure": "a measured one from the Crystallography Open Database"}, "ground_state": {"method": "r²SCAN+rVV10", "program": "our DFT code", "energy_above_hull_meV_per_atom": 130, "magnetic_order": "none"}, "notes_on_the_results": {"notes": ["VASP then ran HSE06 on two of the defect's structures and on the perfect cell, with the atoms held. Those are the states that were stable in r²SCAN or might become so, and the hybrid hasn't tested any other charge. The valence-band top is the perfect cell's highest level, moved by r²SCAN's step from its k-point to the true top, and the gap of 6.8 eV is HSE06's by our DFT code.", "As the Fermi level rises through the gap, the defect's charge goes from 0 to −1. (0/−1) lies 1.24 eV above the valence-band top and 5.57 eV below the conduction-band bottom. No positive state was found to be stable in the gap (but no starting structure put a second hole into the first one's distortion).", "Counting from the valence-band top, the study from r²SCAN+rVV10's energies, in the same gap, has (0/−1) at 2.24 eV. That study's energy at a charge of 0 isn't plain r²SCAN's, whose self-interaction tends to spread a carrier. The trapped hole's energy is taken from its orbital, as calculated in the same structure without that carrier.", "At a charge of −1, it has 6 O at 2.05 to 2.14 Å, where In had 6 O at 2.15 to 2.19 Å. At a charge of 0, with one unpaired electron and 61% of the atoms' spin on two O, it has 5 O at 1.97 to 2.11 Å, where In had 6 O at 2.15 to 2.19 Å (of which 1 O is now 3.47 Å away), and lies 0.4 Å off the site, and one H atom has moved 1.0 Å off its site.", "With self-interaction taken out, the study in r²SCAN traps a hole 2.24 eV from the valence-band top, at a charge of 0. Methods can differ by half an eV or more on such a carrier, even on one structure.", "HSE06 often makes so wide a gap too narrow, by a few tenths of an eV or, in the widest, by over 2 eV, so levels may lie further from one edge or both than is given, and one just inside the true gap may be missed."]}, "run_times": {"this_property": ["Our DFT code, r²SCAN single point, 2 runs (78 atoms): 17 s (16 k-points) and 25 s (54 k-points) on 16 vCPUs.", "Our DFT code, r²SCAN single point with band energies, 3 runs (78 atoms): from 13 s (16 k-points, bands at 3 k-points) to 29 s (16 k-points, bands at 28 k-points) on 16 vCPUs (AMD EPYC), summing to 61 s.", "Our DFT code, HSE06 single point (78 atoms, 12 k-points): 3.9 min on 32 vCPUs (Intel Xeon).", "Our DFT code, r²SCAN DFPT Γ-point phonons, permittivity and Born charges with their ground state (78 atoms, 16 k-points, further k-points of its own for the field's response): 7.1 min on 16 vCPUs (AMD EPYC).", "pydefect, finite-size charge corrections, 26 runs: 2 to 8 s each on 4 vCPUs, summing to 82 s.", "Its runs, timed or not, include those on the perfect crystal, and the semilocal search for the defect's structures."]}}